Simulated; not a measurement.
{"formula": "Sr2PdGa7", "space_group": "P-4m2", "property": "Bader charges", "method": {"name": "r²SCAN, with Bader's analysis of the density", "program": "our DFT code", "known_error": "In our tests on over 100 crystals, our DFT code's and VASP's mean charges of an element differed by 0.01 e in the median, and by about 0.3 e at most, in perchlorates, where our DFT code's match a calculation with all the electrons."}, "notes": ["Sites are numbered by element in the order of the structure's list, and are given only where an element's atoms differ by 0.05 e or more.", "A Bader charge is not an oxidation state: in a salt it's usually smaller, and in an alloy it also counts how the atoms share the space.", "Our own script averages the atoms' charges, and gives any maximum of the density on a bond between two like atoms of a non-metal or metalloid to those atoms.", "Electrons between the atoms, as in an electride, count as an atom's unless the density has a maximum there."], "structure": {"cell": {"a": 4.361, "c": 10.793}, "sites": [["Sr", "2g", 0, 0.5, 0.2472], ["Pd", "1a", 0, 0, 0], ["Ga", "1b", 0.5, 0.5, 0], ["Ga", "1c", 0.5, 0.5, 0.5], ["Ga", "1d", 0, 0, 0.5], ["Ga", "2g", 0, 0.5, 0.6361], ["Ga", "2g", 0, 0.5, 0.8738]], "relaxed_in": "r²SCAN", "starting_structure": "a calculated one from the Alexandria database"}, "values": {"mean_charges_e": {"Sr": 1.37, "Pd": -0.82, "Ga": -0.28}, "charges_of_unlike_sites_e": {"Ga1": -0.14, "Ga2": -0.23, "Ga3": -0.22, "Ga4": -0.47, "Ga5": -0.2}, "mean_basin_volumes_Å3": {"Sr": 19.0, "Pd": 23.0, "Ga": 20.6}}, "ground_state": {"method": "r²SCAN", "program": "our DFT code", "energy_above_hull_meV_per_atom": 22, "magnetic_order": "none"}, "run_times": {"this_property": ["Our DFT code, r²SCAN single point with Bader charges (10 atoms, 432 k-points): 40 s on 4 vCPUs (AMD EPYC)."]}}